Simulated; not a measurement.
{"formula": "ScPdAu4", "space_group": "C2/m", "property": "optical response and colour of a metal", "method": {"name": "r²SCAN", "program": "dft", "known_error": "In our tests on 21 metals, its reflectance near 633 nm missed the measured one by 4 percentage points in the median, but by 19 to 28 in copper, TiN and AuAl₂, and in an earlier test by 38 in VN."}, "notes": ["The spectrum is that of independent particles, without local fields or spin–orbit coupling. The free electrons' damping isn't calculated, but taken as 0.1 eV. The transitions between bands are smeared by 0.1 eV, and their lifetimes, which would smooth peaks and dips, are left out.", "A reflectance is a flat surface's at normal incidence, and the colour is that of its mirror reflection in daylight. They and ε are means over polarisations. The film is free-standing and has that mean ε, and the sunlight is AM1.5G. The sphere is far smaller than the wavelength, and a value for a range is a mean over photon energy.", "r²SCAN puts the filled d bands of Au too high, so any transitions from them begin too low, in a true metal by some tenths of an eV.", "The lowest plasmon is taken as the first energy at which ε₁ rises through zero with an ε₂ under 2, or under 5 if that zero is sharp."], "structure": {"cell": {"a": 5.08, "b": 8.713, "c": 5.057, "beta": 112.38}, "sites": [["Sc", "2a", 0, 0, 0], ["Pd", "2d", 0, 0.5, 0.5], ["Au", "4g", 0, 0.3351, 0], ["Au", "4h", 0, 0.1652, 0.5]], "relaxed_in": "r²SCAN", "starting_structure": "a calculated one from the Alexandria database"}, "values": {"unscreened_plasma_energy_of_free_electrons_eV": 4.45, "least_unscreened_plasma_energy_over_polarisations_eV": 4.28, "polarisation_of_plasmon_and_onset": "none, as they are those of the mean ε", "lowest_plasmon_eV": null, "interband_onset_eV": null, "reflectance_percent": {"450 nm": 52, "550 nm": 51, "633 nm": 52, "650 nm": 53}, "permittivity_at_633_nm": {"ε1": 0.1, "ε2": 16}, "interband_ε2": {"0.5 eV": 57, "0.75 eV": 44, "1 eV": 39, "1.25 eV": 25, "1.5 eV": 23, "2 eV": 16, "3 eV": 15, "5 eV": 8.4}, "colour_CIELAB": {"L*": 77, "a*": 0, "b*": -1, "C*": 1}, "sunlight_absorbed_by_an_opaque_piece_percent": 42, "daylight_through_a_10_nm_film_percent": 26, "width_of_hyperbolic_range_eV": 0.0, "absorption_of_a_small_sphere_in_water_um2_per_um3": {"400 to 700 nm": 15, "700 to 1350 nm": 5.4}, "mean_interband_ε2_from_800_to_2500_nm": 36}, "ground_state": {"method": "r²SCAN", "program": "dft", "energy_above_hull_meV_per_atom": 44, "magnetic_order": "none"}, "notes_on_the_results": {"notes": ["The free electrons' plasma energy is 4.45 eV (4.6 at 7° from c, 4.4 along b and 4.3 nearly perpendicular to the bc plane). The mean ε₁ first rises through zero at 1.95 eV, but with an ε₂ of 16 that is too damped to count as a plasmon. The mean ε has no plasmon up to 24 eV.", "Up to 8 eV, the mean ε₂ of the transitions between bands has a local peak of 9.2 at 5.3 eV. It is already over 1 at 0.3 eV, the lowest energy that is looked at, so no onset is given.", "At 633 nm, by axis, ε is −7.2 + 16i at 53° from c, 2.7 + 15i at 30° from a and 4.8 + 19i along b. Depending on the polarisation, the reflectance runs from 46 to 60%, a contrast of 15 points by the unrounded values.", "The absorption of a small sphere of it in water has no strong, clear peak between 0.5 and 5 eV, but rises to 54 μm² per μm³ by 5 eV. The sphere's plasmon needs ε₁ near −3.5 and a small ε₂.", "From 1.05 eV to 3.03 eV, ε₁ is negative for one polarisation and positive for another, and that is the widest of several such stretches. But to count as hyperbolic it has to be larger in size than ε₂ in both, and no such range is 0.05 eV wide. Within that stretch it comes nearest at 2.05 eV, where ε is −5.4 + 15i at 52° from c and 5.1 + 14i at 30° from a."]}, "run_times": {"this_property": ["r²SCAN single point with independent-particle optics (6 atoms, 576 k-points, 96 bands, k·p interpolation between the k-points): 2.0 min on 4 vCPUs (AMD EPYC)."]}}